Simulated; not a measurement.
{"formula": "Ti2Rh3Zn", "space_group": "P-3m1", "property": "relaxed structure and formation energy", "method": {"name": "r²SCAN", "program": "dft", "known_error": "On alloys and other crystals with few anions or none in our tests, it missed measured formation enthalpies by 0.05 eV per atom and volumes by 1.5% on average. Its competing phases and elements may have used any of our builds. Put on one zero, their energies agreed within 0.13 meV per atom in nine of ten, but about one magnetic run in fifty ended in another state."}, "notes": ["A learned potential took the relaxation's first steps, and DFT finished it. No distortion of lower symmetry was looked for, except any that an order of spins or orbitals brings, so the crystal may be unstable against one.", "The hull is built from a list of measured and predicted phases of these elements, in the same method. Most of those were relaxed by a learned potential and then loosely by DFT, which in a few left the potential's cell as it was.", "In our tests the cohesive energies of 22 transition metals missed by 0.4 eV per atom on average, and a compound carries its elements' errors in proportion.", "The states at the Fermi level are averaged over about 0.1 eV.", "A label such as Ti1 counts that element's sites, in the structure's order.", "The formation energy is relative to ω-Ti (lower in r²SCAN than its usual form), fcc Rh and hcp Zn.", "Our list of phases has no other structure of this formula, so none was compared."], "caution": "Some of these results are doubtful; see the notes after them.", "structure": {"cell": {"a": 4.31, "c": 10.579}, "sites": [["Ti", "1a", 0, 0, 0], ["Ti", "1b", 0, 0, 0.5], ["Ti", "2d", "1/3", "2/3", 0.1795], ["Rh", "2c", 0, 0, 0.2459], ["Rh", "2d", "1/3", "2/3", 0.4191], ["Rh", "2d", "1/3", "2/3", 0.923], ["Zn", "2d", "1/3", "2/3", 0.6674]], "relaxed_in": "r²SCAN", "before_relaxation": {"source": "a calculated one from the Alexandria database", "space_group": "P-3m1", "cell": {"a": 4.344, "c": 10.656}, "sites": [["Ti", "1a", 0, 0, 0], ["Ti", "1b", 0, 0, 0.5], ["Ti", "2d", "1/3", "2/3", 0.1784], ["Rh", "2c", 0, 0, 0.2464], ["Rh", "2d", "1/3", "2/3", 0.4187], ["Rh", "2d", "1/3", "2/3", 0.9229], ["Zn", "2d", "1/3", "2/3", 0.6675]]}}, "values": {"formation_energy_eV_per_atom": -0.826, "energy_above_hull_meV_per_atom": 16, "cohesive_energy_eV_per_atom": 5.35, "band_gap_eV": 0.0, "states_at_fermi_level_per_eV_per_atom": 0.84, "unenhanced_sommerfeld_coefficient_mJ_per_K2_per_mol_of_atoms": 1.97, "density_g_per_cm3": 9.17, "volume_Å3_per_atom": 14.18, "magnetic_order": "none", "dimensions_of_bonding": 3, "is_polar": false, "nearest_neighbours_Å": {"Ti–Rh": 2.53, "Rh–Zn": 2.63}, "neighbours": {"Ti1": "8 Rh (2 at 2.60 and 6 at 2.62 Å) and 6 Ti at 3.13 Å", "Ti2": "8 Rh (6 at 2.63 and 2 at 2.69 Å) and 6 Zn at 3.05 Å", "Ti3": "8 Rh (1 at 2.53, 3 at 2.59 and 4 at 2.71 Å), 3 Zn at 2.97 Å and 3 Ti at 3.13 Å", "Rh1": "5 Ti (3 at 2.59, 1 at 2.60 and 1 at 2.69 Å), 3 Zn at 2.65 Å and 6 Rh (3 at 3.06 and 3 at 3.09 Å)", "Rh2": "4 Ti (1 at 2.53 and 3 at 2.63 Å), 4 Zn (1 at 2.63 and 3 at 2.65 Å) and 6 Rh (3 at 3.02 and 3 at 3.09 Å)", "Rh3": "7 Ti (3 at 2.62 and 4 at 2.71 Å), 1 Zn at 2.70 Å and 6 Rh (3 at 2.97 and 3 at 3.06 Å)", "Zn": "8 Rh (1 at 2.63, 6 at 2.65 and 1 at 2.70 Å) and 6 Ti (3 at 2.97 and 3 at 3.05 Å)"}, "lowest_mixture_of_other_formulas": [{"formula": "TiRh2Zn", "space_group": "Fm-3m", "share_of_atoms": 0.667, "formation_energy_eV_per_atom": -0.856, "structure_is_from": "the Materials Project"}, {"formula": "TiRh", "space_group": "Cmcm", "share_of_atoms": 0.333, "formation_energy_eV_per_atom": -0.814, "structure_is_by_analogy": true}], "energy_above_that_mixture_meV_per_atom": 16}, "notes_on_the_results": {"notes": ["In a separate calculation of its elastic constants at 0 K, a strain lowered the structure's energy, so it came out mechanically unstable. These values are for it undistorted.", "No lower state came from starting with parallel or opposed spins."]}, "run_times": {"relaxation_and_ground_state": ["The learned potential PET-MAD, first guess at the structure, which DFT may not use (12 atoms): 13 s on 4 vCPUs (AMD EPYC).", "r²SCAN single point, 17 runs (12 atoms): from 10 s (243 k-points, light settings) to 28 s (243 k-points, spin-polarised, light settings) on 4 vCPUs (AMD EPYC), summing to 6.1 min.", "r²SCAN single point, 3 runs (24 atoms, 128 k-points, spin-polarised, light settings): 19 to 31 s each on 16 vCPUs (AMD EPYC), summing to 77 s.", "r²SCAN relaxation (12 atoms, 243 k-points, 5 steps): 10 s on 16 vCPUs (AMD EPYC).", "r²SCAN single point with band energies (12 atoms, 243 k-points, bands at 139 k-points): 10 s on 16 vCPUs (AMD EPYC).", "Together these used 51 vCPU-minutes."]}}